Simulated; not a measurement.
{"formula": "CuVP2S6", "space_group": "P1", "property": "electric field gradients and quadrupole couplings", "method": {"name": "r²SCAN+rVV10", "program": "dft", "known_error": "In our tests on 74 crystals, none a known magnet or with a U, 83 quadrupole couplings lay typically 10% from the measured ones, but small ones can be far off, and in four salts with nearly degenerate d orbitals Fe's Mössbauer splittings were mostly 1.6 to 3 times too large."}, "notes": ["The gradients are for atoms at rest. Vzz is the tensor's principal value of largest size. A coupling is the size of eQVzz/h, for the isotope's tabulated quadrupole moment Q (Stone, IAEA, INDC(NDS)-0833, 2021). A site's number counts its element's sites in the structure's order.", "The gradients are those of the magnetic state, whose order, uneven filling of the orbitals or slight distortion can give a site a gradient or an asymmetry that the structure's symmetry forbids. Where it makes a site's atoms differ, the largest is given. An NQR line leaves out the hyperfine field of that order, which would split it.", "The remaining notes are on the crystal's structure and ground state.", "Without a U, the gap in r²SCAN+rVV10 of a compound with moments on an open d shell can be several times too narrow.", "r²SCAN+rVV10 can choose the wrong magnetic order, or give one to a crystal that really has none."], "caution": "Some of these results are doubtful; see the notes after them.", "structure": {"cell": {"a": 5.961, "b": 6.019, "c": 6.731, "alpha": 81.67, "beta": 73.09, "gamma": 59.56}, "sites": [["Cu", "1a", 0, 0, 0], ["V", "1a", 0.7071, 0.6831, 0.7711], ["P", "1a", 0.3437, 0.3401, 0.9496], ["P", "1a", 0.4522, 0.3355, 0.6113], ["S", "1a", 0.131, 0.3606, 0.5449], ["S", "1a", 0.3557, 0.9927, 0.0442], ["S", "1a", 0.5016, 0.6548, 0.5343], ["S", "1a", 0.6243, 0.3767, 0.0374], ["S", "1a", 0.7949, 0.9993, 0.5304], ["S", "1a", 0.9648, 0.6477, 0.0346]], "relaxed_in": "r²SCAN+rVV10", "starting_structure": "a calculated one from the Materials Project"}, "values": {"sites": {"Cu": {"Vzz_1e21_V_per_m2": 5.18, "asymmetry": 0.19, "Vzz_axis": "at 81° to its shortest bond (to S)", "isotope": "63Cu", "quadrupole_coupling_size_MHz": 27.6, "highest_NQR_line_MHz": 13.9}, "V": {"Vzz_1e21_V_per_m2": -7.46, "asymmetry": 0.57, "isotope": "51V", "quadrupole_coupling_size_MHz": 9.39, "highest_NQR_line_MHz": 1.94}, "P1": {"Vzz_1e21_V_per_m2": -2.28, "asymmetry": 0.38}, "P2": {"Vzz_1e21_V_per_m2": -1.15, "asymmetry": 0.87}, "S1": {"Vzz_1e21_V_per_m2": 17.7, "asymmetry": 0.44, "isotope": "33S", "quadrupole_coupling_size_MHz": 29.7, "highest_NQR_line_MHz": 15.3}, "S2": {"Vzz_1e21_V_per_m2": 17.0, "asymmetry": 0.32, "isotope": "33S", "quadrupole_coupling_size_MHz": 28.5, "highest_NQR_line_MHz": 14.5}, "S3": {"Vzz_1e21_V_per_m2": 16.9, "asymmetry": 0.12, "isotope": "33S", "quadrupole_coupling_size_MHz": 28.3, "highest_NQR_line_MHz": 14.2}, "S4": {"Vzz_1e21_V_per_m2": 17.8, "asymmetry": 0.31, "isotope": "33S", "quadrupole_coupling_size_MHz": 29.8, "highest_NQR_line_MHz": 15.1}, "S5": {"Vzz_1e21_V_per_m2": 18.4, "asymmetry": 0.35, "isotope": "33S", "quadrupole_coupling_size_MHz": 30.8, "highest_NQR_line_MHz": 15.7}, "S6": {"Vzz_1e21_V_per_m2": 17.5, "asymmetry": 0.3, "isotope": "33S", "quadrupole_coupling_size_MHz": 29.4, "highest_NQR_line_MHz": 14.9}}}, "ground_state": {"method": "r²SCAN+rVV10", "program": "dft", "energy_above_hull_meV_per_atom": 18, "magnetic_order": "ferromagnetic", "kind_of_order_is_decided_in_this_method": false}, "notes_on_the_results": {"notes": ["By Löwdin's projections, Cu's d orbitals hold 9.77 electrons, and dxy + dx²−y² − (dxz + dyz)/2 − dz² is −0.10, with z along the axis of Vzz. These counts move charge from anions to cations, so they compare only between sites with like neighbours, and to about 0.03 electron. A positive imbalance makes Vzz more positive, but uneven p orbitals, which aren't counted, often outweigh it.", "Where the asymmetry is near 1, Vzz's sign and axis say little.", "The remaining notes are on the crystal's structure and ground state.", "The magnetic order is undecided, since the lowest states are too close to rank with confidence.", "The gap depends on the order: in r²SCAN+rVV10 and on the same k-points, another state, with opposed spins and no net moment, has a gap that is 0.08 eV wider."]}, "run_times": {"this_property": ["r²SCAN+rVV10 single point with electric field gradients (10 atoms, 256 k-points, spin-polarised): 50 s on 16 vCPUs (AMD EPYC).", "r²SCAN+rVV10 single point (10 atoms, 256 k-points, spin-polarised): 63 s on 16 vCPUs (AMD EPYC).", "Together these used 30 vCPU-minutes."]}}